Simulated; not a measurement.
{"formula": "BaCo4B4", "space_group": "P4_2/n", "property": "magnetic moments under pressure", "method": {"name": "r²SCAN, from cells of slightly less and more volume with the shape and atoms relaxed, at 0 K", "program": "dft", "known_error": "In our tests of r²SCAN on three strongly magnetic metals, the net moment's fall with pressure was within 12% of the measured one in two of them, but three times too small in YFe₂, and in 29 crystals whose d ln m/d ln V was 1 or more, another meta-GGA found no magnetic order in half, and typically differed by a factor of two in the rest."}, "notes": ["The remaining notes are on the crystal's structure and ground state.", "r²SCAN puts the magnetic metals Cr, Fe and Co too low in energy beside many of their compounds, so one that has been made can seem unstable, most of all where that element is among its competing phases.", "r²SCAN can give a metal moments that are too large, or that the real one lacks, and can choose the wrong order."], "values": {"log_moment_slope_with_log_volume": 1.39, "hydrostatic_bulk_modulus_GPa": 176}, "structure": {"origin_choice": 2, "cell": {"a": 7.3, "c": 3.735}, "sites": [["Ba", "2a", 0.25, 0.25, 0.25], ["Co", "8g", 0.1185, 0.6401, 0.1457], ["B", "8g", 0.0527, 0.9145, 0.1452]], "relaxed_in": "r²SCAN", "starting_structure": "a guess, made by putting other elements into a known structure and scaling its cell"}, "ground_state": {"method": "r²SCAN", "program": "dft", "energy_above_hull_meV_per_atom": 159, "magnetic_order": "ferromagnetic"}, "notes_on_the_results": {"notes": ["With 2% less and more volume (steps of 0.02 in ln V), and the shape and atoms relaxed, in the same magnetic order, the pressure changes by +3.69 and −3.37 GPa, which is a bulk modulus of 176 GPa. Each 1% of volume changes a by 0.40% and c by 0.21%.", "The integral of the spin density's size, which is 0.33 μB per atom, changes by −2.59% when squeezed and by +2.99% when stretched, so d ln m/d ln V is 1.39. The net moment changes by −0.019 and +0.029 μB per formula unit."]}, "run_times": {"this_property": ["r²SCAN relaxation in a fixed cell, 5 runs (18 atoms, 450 k-points, spin-polarised): from 38 s (1 step) to 1.7 min (5 steps) on 16 vCPUs (Intel Xeon), summing to 5.0 min."]}}